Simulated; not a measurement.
{"formula": "Ba2GaSe4", "space_group": "P2_1/c", "property": "relaxed structure and ground state", "method": {"name": "revPBE+D3", "program": "dft", "in_general": "The crystal is relaxed with density functional theory in a plane-wave PAW code, using revPBE+D3, with spin. That is revPBE, a GGA functional, with the D3(BJ) correction for dispersion forces. DFT starts from a learned potential's guess (PET-MAD or PET-OMat) where that lies near the starting structure, and from the starting structure too where the guess goes far. A few collinear magnetic orders are tried wherever a moment survives, and the relaxation keeps the starting symmetry unless such an order lowers it. All this is at 0 K, for perfectly ordered crystals, without zero-point energy, spin–orbit coupling or a Hubbard U."}, "values": {"volume_Å3_per_atom": 29.72, "density_g_per_cm3": 5.27, "formation_energy_eV_per_atom": -1.462, "band_gap_eV": 1.03, "least_direct_gap_eV": 1.03, "magnetic_order": "none"}, "structure": {"cell": {"a": 13.124, "b": 6.378, "c": 20.577, "beta": 104.9}, "sites": [["Ba", "4e", 0.0265, 0.2319, 0.1869], ["Ba", "4e", 0.1173, 0.236, 0.4608], ["Ba", "4e", 0.3527, 0.7413, 0.45], ["Ba", "4e", 0.3899, 0.2367, 0.2807], ["Ga", "4e", 0.1984, 0.6764, 0.6005], ["Ga", "4e", 0.3887, 0.1691, 0.5981], ["Se", "4e", 0.085, 0.7269, 0.168], ["Se", "4e", 0.1074, 0.7349, 0.4818], ["Se", "4e", 0.1867, 0.046, 0.3243], ["Se", "4e", 0.1877, 0.0753, 0.8245], ["Se", "4e", 0.2266, 0.2045, 0.1246], ["Se", "4e", 0.3786, 0.7111, 0.1147], ["Se", "4e", 0.3848, 0.2437, 0.484], ["Se", "4e", 0.4524, 0.7376, 0.319]], "relaxed_in": "revPBE+D3", "starting_structure": "a calculated one from the Materials Project", "before_relaxation": {"space_group": "P2_1/c", "cell": {"a": 13.436, "b": 6.541, "c": 21.035, "beta": 104.29}, "sites": [["Ba", "4e", 0.0275, 0.2315, 0.1876], ["Ba", "4e", 0.1184, 0.2372, 0.462], ["Ba", "4e", 0.3542, 0.7432, 0.4515], ["Ba", "4e", 0.3932, 0.235, 0.2838], ["Ga", "4e", 0.1965, 0.6831, 0.5998], ["Ga", "4e", 0.3849, 0.1769, 0.5982], ["Se", "4e", 0.0793, 0.7272, 0.1644], ["Se", "4e", 0.1108, 0.735, 0.4827], ["Se", "4e", 0.1867, 0.0503, 0.3258], ["Se", "4e", 0.1879, 0.0802, 0.8251], ["Se", "4e", 0.2286, 0.1868, 0.1258], ["Se", "4e", 0.3726, 0.693, 0.1157], ["Se", "4e", 0.3837, 0.2453, 0.4857], ["Se", "4e", 0.4579, 0.7362, 0.3218]]}}, "notes_on_the_results": {"notes": ["Relaxed Ba₂GaSe₄: space group P2_1/c, 56 atoms in the primitive cell, 29.72 Å³ per atom, 5.27 g/cm³", "Neighbours: Ba1 has 9 Se at 3.21 to 3.65 Å. Ba2 has 8 Se at 3.22 to 3.45 Å. Ba3 has 8 Se at 3.25 to 3.54 Å [BaSe₈ triangular dodecahedron]. Ba4 has 8 Se (7 at 3.24 to 3.38 and 1 at 4.20 Å) and 2 Ga at 3.80 and 4.20 Å [1 more Se at 4.54 Å]. Ga1 and Ga2 have 4 Se at 2.36 to 2.49 Å [GaSe₄ tetrahedron, angles 100 to 127°]. Se1 and Se8 have 1 Ga at 2.36 to 2.40 Å and 4 Ba at 3.23 to 3.65 Å. Se2 has 1 Ga at 2.46 Å and 5 Ba at 3.22 to 3.46 Å. Se3 and Se4 have 1 Se at 2.42 Å and 5 Ba at 3.24 to 3.54 Å. Se5 has 2 Ga at 2.46 and 2.49 Å (112° apart) and 3 Ba (1 at 3.21, 1 at 3.33 and 1 at 3.38 Å). Se6 has 2 Ga at 2.42 and 2.46 Å (111° apart) and 2 Ba at 3.24 and 3.33 Å. Se7 has 1 Ga at 2.38 Å and 5 Ba (4 at 3.25 to 3.42 and 1 at 4.20 Å).", "Formation energy: −1.462 eV per atom, from bcc Ba (space group Im-3m), α-Ga (space group Cmce) and trigonal Se (space group P3_121).", "Magnetism: no moments survive from a start with parallel spins.", "Band gap (revPBE+D3): 1.03 eV, direct, at the zone-boundary point k = (0, 0.5, 0). Here k is in the reciprocal axes of the conventional cell."]}, "run_times": {"this_calculation": ["The learned potential PET-MAD, first guess at the structure, which DFT may not use (56 atoms): 14 s on 4 vCPUs (AMD EPYC).", "revPBE+D3 single point, 2 runs (56 atoms): 27 s (24 k-points) and 40 s (8 k-points, spin-polarised) on 16 vCPUs.", "revPBE+D3 relaxation (56 atoms, 8 k-points, 6 steps): 53 s on 16 vCPUs (Intel Xeon).", "revPBE+D3 single point with band energies, 3 runs (56 atoms, 8 k-points): from 39 s (bands at 9 k-points) to 1.8 min (bands at 34 k-points) on 16 vCPUs, summing to 4.0 min.", "s-dftd3, D3 dispersion energies at several volumes (56 atoms): 1 s on 4 vCPUs (AMD EPYC).", "Together these used 96 vCPU-minutes."]}}